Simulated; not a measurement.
{"formula": "Ca3Ag2F8", "space_group": "P2/m", "property": "phonon spectrum", "method": {"name": "harmonic phonons by finite displacements in r²SCAN", "program": "Our DFT code for the forces and phonopy 4.13 for the interpolation, with our own scripts for the force constants and sums", "known_error": "In our tests of r²SCAN, 11 of 136 crystals with a measured structure had an imaginary mode, and in 7 crystals whose lowest mode was at 20i to 73i cm⁻¹, VASP's lay within 9 cm⁻¹ of it."}, "notes": ["The force constants are from frozen waves at 8 distinct wavevectors, on a superlattice that is at least 7 Å across.", "The LO–TO splitting is from Born charges and ε∞ found by perturbation theory in our DFT code with r²SCAN.", "The optical frequencies at Γ are without the shift of the longitudinal modes.", "The zone's boundary is listed only where a wave doubles the cell.", "The dispersion's lines are in the reciprocal axes of the conventional cell, and run from Γ up to the wave that doubles the primitive cell. A point with * is interpolated, which is least sure for the lowest branches, and can make a real mode imaginary. At ζ = 0 the longitudinal modes have their shift for that direction. On a superlattice under 10 Å across, a low mode with * can be off by half or more, as one was in our test of HfVGe. A mode with * that lies below the lowest calculated one may be the interpolation's own error.", "A negative frequency is an imaginary one.", "Wavevectors q are in the reciprocal axes of the conventional cell.", "The remaining notes are on the crystal's structure and ground state.", "r²SCAN puts Cu's and Ag's filled d levels too high, so such a compound's gap is typically 1 to 2 eV too narrow, and can close."], "caution": "Some of these results are doubtful; see the notes after them.", "values": {"has_imaginary_modes": true, "most_imaginary_frequency_cm-1": -18, "most_imaginary_at": "q = (1/2, 1/2, 0)", "highest_frequency_cm-1": 454, "optical_frequencies_at_gamma_cm-1": [34, 49, 56, 64, 80, 94, 101, 130, 131, 147, 173, 187, 194, 198, 209, 210, 238, 238, 242, 248, 282, 284, 287, 297, 306, 307, 313, 313, 314, 325, 329, 330, 359, 396, 408, 411], "highest_longitudinal_frequency_at_gamma_cm-1": 454, "frequencies_at_zone_boundary_cm-1": {"q = (1/2, 1/2, 0)": [-18, 38, 51, 59, 84, 94, 109, 118, 134, 135, 150, 156, 171, 178, 188, 223, 225, 226, 238, 242, 245, 254, 263, 265, 280, 281, 286, 305, 309, 314, 320, 321, 330, 347, 352, 361, 367, 380, 381], "q = (1/2, 1/2, 1/2)": [-17, 48, 50, 56, 86, 90, 119, 123, 125, 133, 147, 170, 175, 177, 196, 202, 224, 228, 233, 236, 241, 248, 252, 276, 286, 290, 293, 305, 308, 313, 320, 321, 338, 351, 353, 354, 367, 376, 380], "q = (1/2, 0, 1/2)": [-10, 34, 36, 39, 59, 64, 79, 98, 106, 124, 130, 135, 140, 162, 166, 176, 197, 200, 210, 238, 243, 246, 250, 283, 285, 292, 295, 299, 308, 311, 314, 315, 325, 348, 352, 391, 406, 409, 452], "q = (0, 0, 1/2)": [19, 32, 34, 46, 50, 59, 70, 85, 99, 101, 114, 135, 136, 173, 174, 200, 200, 209, 215, 234, 237, 246, 266, 266, 284, 294, 296, 311, 312, 315, 323, 325, 326, 340, 347, 380, 407, 417, 444], "q = (0, 1/2, 1/2)": [19, 42, 53, 61, 89, 97, 108, 117, 125, 146, 148, 158, 169, 182, 187, 211, 225, 226, 227, 229, 242, 261, 265, 265, 271, 275, 288, 308, 312, 314, 321, 321, 332, 350, 351, 357, 380, 384, 385], "q = (0, 1/2, 0)": [20, 38, 52, 65, 86, 101, 109, 123, 124, 140, 145, 172, 173, 180, 194, 201, 216, 224, 227, 233, 242, 245, 246, 269, 277, 291, 296, 304, 310, 312, 321, 332, 338, 346, 354, 361, 378, 378, 381], "q = (1/2, 0, 0)": [26, 26, 35, 59, 63, 79, 81, 83, 99, 125, 131, 131, 143, 168, 170, 174, 176, 200, 210, 238, 238, 250, 258, 268, 284, 291, 296, 302, 312, 313, 324, 325, 335, 349, 371, 376, 381, 425, 445]}, "dispersion_cm-1": {"(ζ, 0, 0)": {"ζ = 0": [0, 0, 0, 34, 52, 56, 64, 83, 94, 101, 130, 131, 151, 173, 187, 194, 198, 209, 210, 238, 240, 242, 248, 282, 284, 288, 297, 307, 312, 313, 313, 314, 325, 330, 359, 396, 400, 408, 445], "ζ = 1/4*": [18, 27, 36, 51, 56, 60, 69, 79, 100, 110, 129, 131, 146, 171, 175, 180, 198, 204, 210, 237, 238, 247, 252, 284, 285, 288, 294, 302, 312, 313, 315, 324, 325, 341, 357, 385, 401, 412, 447], "ζ = 1/2": [26, 26, 35, 59, 63, 79, 81, 83, 99, 125, 131, 131, 143, 168, 170, 174, 176, 200, 210, 238, 238, 250, 258, 268, 284, 291, 296, 302, 312, 313, 324, 325, 335, 349, 371, 376, 381, 425, 445]}, "(0, ζ, 0)": {"ζ = 0": [0, 0, 0, 34, 49, 60, 64, 80, 94, 101, 131, 131, 147, 173, 187, 194, 198, 210, 229, 238, 238, 248, 251, 282, 284, 287, 297, 306, 307, 313, 314, 324, 329, 330, 359, 396, 408, 411, 431], "ζ = 5/24*": [-19, 32, 46, 59, 64, 76, 87, 97, 125, 131, 139, 153, 172, 180, 190, 196, 205, 210, 227, 233, 242, 244, 247, 268, 284, 286, 286, 294, 303, 310, 315, 325, 333, 337, 362, 382, 395, 396, 427], "ζ = 1/4*": [-18, 35, 48, 64, 64, 84, 93, 99, 126, 130, 155, 156, 174, 186, 190, 202, 205, 209, 229, 233, 244, 245, 250, 260, 284, 285, 285, 298, 300, 308, 316, 323, 336, 337, 362, 377, 389, 393, 423], "ζ = 1/2": [20, 38, 52, 65, 86, 101, 109, 123, 124, 140, 145, 172, 173, 180, 194, 201, 216, 224, 227, 233, 242, 245, 246, 269, 277, 291, 296, 304, 310, 312, 321, 332, 338, 346, 354, 361, 378, 378, 381]}, "(0, 0, ζ)": {"ζ = 0": [0, 0, 0, 34, 54, 56, 64, 83, 94, 101, 130, 131, 153, 173, 187, 194, 200, 209, 210, 238, 238, 242, 248, 282, 284, 290, 300, 307, 313, 313, 314, 325, 329, 330, 354, 396, 407, 408, 443], "ζ = 1/4*": [12, 22, 34, 36, 51, 57, 67, 83, 94, 99, 130, 134, 143, 173, 178, 191, 207, 209, 212, 236, 238, 244, 252, 280, 284, 286, 300, 311, 313, 314, 318, 325, 327, 332, 353, 387, 407, 414, 443], "ζ = 1/2": [19, 32, 34, 46, 50, 59, 70, 85, 99, 101, 114, 135, 136, 173, 174, 200, 200, 209, 215, 234, 237, 246, 266, 266, 284, 294, 296, 311, 312, 315, 323, 325, 326, 340, 347, 380, 407, 417, 444]}}, "density_of_states": {"bin_width_cm-1": 25, "percent_of_modes": [2, 6, 5, 5, 5, 7, 4, 6, 7, 9, 6, 9, 10, 6, 5, 4, 3, 1, 0], "percent_imaginary": 0.5}, "mean_frequency_cm-1": null, "zero_point_energy_meV_per_atom": null, "vibrational_entropy_J_per_K_mol_atoms": null, "isochoric_heat_capacity_J_per_K_mol_atoms": null}, "structure": {"cell": {"a": 6.743, "b": 3.617, "c": 11.989, "beta": 126.42}, "sites": [["Ag", "2m", 0.2427, 0, 0.6221], ["Ca", "1a", 0, 0, 0], ["Ca", "2n", 0.2108, 0.5, 0.3151], ["F", "2m", 0.0171, 0, 0.3229], ["F", "2m", 0.313, 0, 0.2316], ["F", "2n", 0.0833, 0.5, 0.9201], ["F", "2n", 0.3637, 0.5, 0.5464]], "relaxed_in": "r²SCAN", "starting_structure": "a calculated one from the Alexandria database"}, "ground_state": {"method": "r²SCAN", "program": "our DFT code", "energy_above_hull_meV_per_atom": 106, "magnetic_order": "none"}, "notes_on_the_results": {"notes": ["There are imaginary modes at 3 of the 8 wavevectors that were calculated. The lowest calculated mode is 18i cm⁻¹ at q = (1/2, 1/2, 0). It has 75% of its kinetic energy on Ag, 14% on F and 11% on Ca. So the crystal would probably distort at 0 K, unless zero-point motion prevents it. Heat can make such a structure stable, which harmonic phonons can't show.", "The sums over the modes don't count as values, since they need every mode to be real. With every imaginary mode, which is 0.5% of all, taken as a real one of the same size, the sums over the zone give a mean frequency of 223 cm⁻¹, a zero-point energy of 41.4 meV per atom, and at 298 K an entropy of 29.5 and a heat capacity of 22.3 J/(K·mol of atoms).", "The remaining notes are on the crystal's structure and ground state.", "The crystal's relaxation moved far from the starting structure."]}, "run_times": {"this_property": ["Our DFT code, r²SCAN single point, 29 runs (13 atoms, 64 k-points): 28 to 42 s each on 4 vCPUs (Intel Xeon), summing to 18 min.", "Our DFT code, r²SCAN single point, 86 runs (26 atoms, 32 k-points): 8 to 31 s each on 16 vCPUs, summing to 20 min.", "Our DFT code, r²SCAN DFPT permittivity and Born charges with their ground state (13 atoms, 60 k-points, further k-points of its own for the field's response): 17 s on 16 vCPUs (AMD EPYC).", "phonopy, phonon spectrum and thermal properties from given force constants (13 atoms): 4 s on 4 vCPUs (AMD EPYC).", "phonopy, phonon density of states from given force constants (13 atoms): 2 s on 4 vCPUs (AMD EPYC).", "phonopy, phonon dispersion from given force constants (13 atoms): 2 s on 4 vCPUs (AMD EPYC).", "Together these used 6.7 vCPU-hours."]}}